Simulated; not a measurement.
{"formula": "Rb3FeF6", "space_group": "Fm-3m", "property": "surface energy and band edges", "of": {"face": "(1 1 1)", "termination": "half a plane of Rb, with Rb at 1.31 Å and 3 F at 1.51 Å beneath it as cut"}, "method": {"name": "r²SCAN+U (U = 2.5 eV on Fe) on a slab", "program": "dft"}, "notes": ["The cut leaves half of one plane on each side, and a face that ends in a whole plane can have very different values.", "The cut breaks 25.1 Rb–F (2.61 to 3.23 Å) bonds per nm², for the two new faces together.", "With a U, the d or f electrons at a face may have several states, and no other was sought.", "The slab is bare and stoichiometric. A learned potential (PET-OMat) chose its cut and starting positions, from which r²SCAN+U relaxed it, with its middle held.", "The remaining notes are on the crystal's structure and ground state.", "In our tests on five chlorides and bromides, the gap in r²SCAN with a U was up to 1.5 eV too narrow. We have tested no fluoride, whose gap may be several eV too narrow.", "r²SCAN+U can choose the wrong magnetic order, or give one to a crystal that really has none."], "caution": "Some of these results are doubtful; see the notes after them.", "structure": {"cell": {"a": 9.096}, "sites": [["Rb", "4a", 0, 0, 0], ["Rb", "8c", 0.25, 0.25, 0.25], ["Fe", "4b", 0.5, 0.5, 0.5], ["F", "24e", 0.2869, 0, 0]], "relaxed_in": "r²SCAN+U (U = 2.5 eV on Fe)", "starting_structure": "a calculated one from the Materials Cloud three-dimensional crystals database, as copied in the data set Massive Atomic Diversity", "slab": {"atoms": 80, "thickness_A": 21.0, "surface_cell": {"a": 6.43, "b": 11.14, "gamma": 90.0}}}, "values": {"surface_energy_J_per_m2": null, "ionisation_energy_eV": null, "electron_affinity_eV": null}, "ground_state": {"method": "r²SCAN+U", "program": "dft", "energy_above_hull_meV_per_atom": 18, "magnetic_order": "antiferromagnetic", "kind_of_order_is_decided_in_this_method": false}, "notes_on_the_results": {"notes": ["More than 3.5 Å below the face, neighbouring atoms move 0.6 Å against each other as the slab relaxes, so it may no longer be a piece of this crystal. So its figures are unreliable, and none is given as a value.", "The remaining notes are on the crystal's structure and ground state.", "The crystal lies 18 meV per atom above another structure of this formula, one built by analogy with a form of Na₃FeF₆, in space group P2_1/c.", "The magnetic order is undecided, since the lowest states are too close to rank with confidence.", "The gap depends on the order: in r²SCAN+U and on the same k-points, another state, with a net moment of 5.0 μB per formula unit, has a gap that is 0.16 eV narrower."], "on_the_method": {"known_error": "None applies, since it gives no value."}}, "run_times": {"this_property": ["The learned potential PET-OMat, first guess at the structure, which DFT may not use (20 atoms): 9 s on 4 vCPUs (AMD EPYC).", "The learned potential PET-OMat, screening and relaxations of candidate slabs, 4 runs: from 2.1 min (at most 96 atoms, 1 face) to 6.6 min (at most 96 atoms, 5 faces) on 16 vCPUs, summing to 17 min.", "r²SCAN+U single point, 10 runs (spin-polarised): from 10 s (40 atoms, 24 k-points) to 4.0 min (100 atoms, 8 k-points, cell with vacuum) on 16 vCPUs, summing to 16 min.", "r²SCAN+U single point, 2 runs (20 atoms, spin-polarised): 27 s (32 k-points) and 44 s (48 k-points) on 4 vCPUs (Intel Xeon).", "r²SCAN+U relaxation in a fixed cell, 8 runs (spin-polarised, cell with vacuum): from 82 s (120 atoms, 4 k-points, 8 steps) to 7.3 min (100 atoms, 6 k-points, 8 steps) on 16 vCPUs, summing to 27 min.", "r²SCAN+U single point with band energies, 4 runs (bands at 14 k-points, spin-polarised, cell with vacuum): from 5.0 min (100 atoms, 8 k-points) to 8.4 min (120 atoms, 4 k-points) on 16 vCPUs (Intel Xeon), summing to 26 min.", "r²SCAN+U single point with band energies, 2 runs (20 atoms, bands at 1 k-point, spin-polarised): 13 s (16 k-points) and 15 s (25 k-points) on 4 vCPUs (Intel Xeon).", "HSE06 single point with band energies (20 atoms, 16 k-points, bands at 2 k-points, spin-polarised): 39 s on 16 vCPUs (AMD EPYC).", "Together these used 23 vCPU-hours.", "These runs were for 4 cuts of its faces together."]}}